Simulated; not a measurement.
{"formula": "BaSrIn2Cl6", "space_group": "R3", "property": "relaxed structure and formation energy", "method": {"name": "r²SCAN+rVV10", "program": "dft"}, "notes": ["A learned potential took the relaxation's first steps, and DFT finished it. No distortion of lower symmetry was looked for, except any that an order of spins or orbitals brings, so the crystal may be unstable against one.", "The hull is built from a list of measured and predicted phases of these elements, in the same method. Most of those were relaxed by a learned potential and then loosely by DFT, which in a few left the potential's cell as it was.", "A label such as In1 counts that element's sites, in the structure's order.", "The formation energy is relative to bcc Ba, fcc Sr (ferromagnetic in r²SCAN+rVV10, unlike the real metal; the moments lower that metal by about 8 meV per Sr atom), fcc In and Cl₂ molecules.", "Our list of phases has no other structure of this formula, so none was compared.", "The gap of a halide in r²SCAN+rVV10 is typically 25 to 35% too narrow, by our tests."], "caution": "Some of these results are doubtful; see the notes after them.", "structure": {"cell": {"a": 8.124, "c": 16.287}, "sites": [["Ba", "3a", 0, 0, 0], ["Sr", "3a", 0, 0, 0.4866], ["In", "3a", 0, 0, 0.2378], ["In", "3a", 0, 0, 0.7415], ["Cl", "9b", 0.0855, 0.7074, 0.5326], ["Cl", "9b", 0.0866, 0.4053, 0.0268]], "relaxed_in": "r²SCAN+rVV10", "before_relaxation": {"source": "a calculated one from the Alexandria database", "space_group": "R3", "cell": {"a": 7.937, "c": 20.265}, "sites": [["Ba", "3a", 0, 0, 0], ["Sr", "3a", 0, 0, 0.4973], ["In", "3a", 0, 0, 0.2894], ["In", "3a", 0, 0, 0.7901], ["Cl", "9b", 0.0659, 0.7149, 0.5648], ["Cl", "9b", 0.071, 0.3755, 0.0677]]}}, "values": {"formation_energy_eV_per_atom": -2.092, "energy_above_hull_meV_per_atom": 102, "cohesive_energy_eV_per_atom": 3.83, "band_gap_eV": 3.5, "gap_is_direct": false, "least_direct_gap_eV": 3.63, "density_g_per_cm3": 3.57, "volume_Å3_per_atom": 31.03, "magnetic_order": "none", "dimensions_of_bonding": 3, "is_polar": true, "nearest_neighbours_Å": {"In–Cl": 2.87, "Sr–Cl": 2.89, "Ba–Cl": 3.03}, "neighbours": {"Ba": "6 Cl (3 at 3.03 and 3 at 3.10 Å)", "Sr": "6 Cl (3 at 2.89 and 3 at 2.92 Å)", "In1": "6 Cl (3 at 2.87 and 3 at 3.30 Å)", "In2": "6 Cl (3 at 2.99 and 3 at 3.26 Å)", "Cl1": "1 Sr at 2.89 Å, 2 In at 2.99 and 3.30 Å and 1 Ba at 3.10 Å", "Cl2": "2 In at 2.87 and 3.26 Å, 1 Sr at 2.92 Å and 1 Ba at 3.03 Å"}, "shortest_distances_of_other_pairs_Å": {"Ba–In": 3.87}, "lowest_mixture_of_other_formulas": [{"formula": "Ba2SrCl6", "space_group": "P-62m", "share_of_atoms": 0.45, "formation_energy_eV_per_atom": -3.001, "structure_is_by_analogy": true}, {"formula": "In7Cl9", "space_group": "Pa-3", "share_of_atoms": 0.356, "formation_energy_eV_per_atom": -1.137, "structure_is_from": "the Materials Project"}, {"formula": "SrCl2", "space_group": "Pnma", "share_of_atoms": 0.15, "formation_energy_eV_per_atom": -2.932, "structure_is_by_analogy": true}, {"formula": "In", "share_of_atoms": 0.044}], "energy_above_that_mixture_meV_per_atom": 102}, "notes_on_the_results": {"notes": ["The crystal's relaxation moved far from the starting structure.", "Through its 6 Cl, Ba shares a face with 1 In, edges with 3 In, and corners with 6 Sr and 3 In. Through its 6 Cl, Sr shares a face with 1 In, edges with 3 In, and corners with 6 Ba and 3 In. Through its 6 Cl, In1 shares a face with 1 Sr, edges with 3 Ba, and corners with 3 Sr and 6 In (In–Cl–In 118 to 126°). Through its 6 Cl, In2 shares a face with 1 Ba, edges with 3 Sr, and corners with 3 Ba and 6 In (In–Cl–In 118 to 126°).", "The SrCl₂ in the mixture lies 9 meV per atom below a measured form, which is in space group Fm-3m (COD 1541509).", "No moments survive from a start with parallel spins.", "The band gap is indirect, from a point near k = (0, 0, 1.33) to the zone-boundary point k = (0, 0.5, 1). The least direct gap lies at the zone-boundary point k = (0, 0, 1.5). Here k is in the reciprocal axes of the conventional cell."], "on_the_method": {"known_error": "On compounds with a large volume per atom in our tests, it missed measured formation enthalpies by 0.06 eV per atom and volumes by 1.7% on average. Its competing phases and elements may have used any of our builds. Put on one zero, their energies agreed within 0.13 meV per atom in nine of ten, but about one magnetic run in fifty ended in another state."}}, "run_times": {"relaxation_and_ground_state": ["The learned potential PET-MAD, first guess at the structure, which DFT may not use (10 atoms): 11 s on 4 vCPUs (AMD EPYC).", "r²SCAN+rVV10 single point (10 atoms, 3×3×3 k-mesh, spin-polarised): 23 s on 4 vCPUs (Intel Xeon).", "r²SCAN+rVV10 relaxation (10 atoms, 3×3×3 k-mesh, 11 steps): 46 s on 4 vCPUs (Intel Xeon).", "r²SCAN+rVV10 relaxation, 2 runs (10 atoms, 2 steps): 7 s (50 k-points) and 8 s (162 k-points) on 16 vCPUs (Intel Xeon).", "r²SCAN+rVV10 single point with band energies (10 atoms, 50 k-points, bands at 47 k-points): 15 s on 16 vCPUs (Intel Xeon).", "r²SCAN+rVV10 single point with band energies (10 atoms, 50 k-points, bands at 25 k-points): 25 s on 4 vCPUs (Intel Xeon).", "Together these used 15 vCPU-minutes."]}}